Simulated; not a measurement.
{"formula": "Mg2CdTe3", "space_group": "Cc", "property": "self-trapping of a carrier as a small polaron", "of": {"carrier": "electron"}, "method": {"name": "r²SCAN+rVV10 supercell at one k-point, searched from several distortions in PBEsol, with the carrier's self-interaction avoided by taking its energy from an orbital of the distorted, neutral cell and its forces from a run with a twentieth of it, and corrected for the cell's size", "program": "VASP 6.6.1, with our DFT code for the permittivities, and pydefect 0.10.1 for the correction", "known_error": "In 34 cases in oxides and halides, of which only three were free holes, it agreed with measurement on whether a carrier traps itself."}, "notes": ["A starting distortion around a single atom was calculated for Cd, and for no other element.", "Only a few of the crystal's bonds and sites were distorted, so a trap elsewhere isn't ruled out.", "The values leave out spin–orbit coupling.", "The remaining notes are on the crystal's structure and ground state.", "The gap in r²SCAN+rVV10 is typically 20 to 30% too narrow, by our tests.", "With spin–orbit coupling a gap in r²SCAN+rVV10 is usually too narrow, so it needn't be nearer the real one than the gap without."], "structure": {"cell": {"a": 7.914, "b": 13.713, "c": 7.921, "beta": 109.45}, "sites": [["Mg", "4a", 0, 0.0831, 0], ["Mg", "4a", 0.0017, 0.2495, 0.5001], ["Cd", "4a", 0.0016, 0.4161, 1.0007], ["Te", "4a", 0.3733, 0.0853, 0.122], ["Te", "4a", 0.3748, 0.2524, 0.6272], ["Te", "4a", 0.3806, 0.4166, 0.1272]], "relaxed_in": "r²SCAN+rVV10", "starting_structure": "a calculated one from the Alexandria database"}, "values": {"trapping_energy_eV": 0.0}, "ground_state": {"method": "r²SCAN+rVV10", "program": "our DFT code", "energy_above_hull_meV_per_atom": 2, "magnetic_order": "none"}, "notes_on_the_results": {"notes": ["The supercell has 48 atoms, and its images lie 12.1 Å apart. In that cell, at one mean-value k-point, away from Γ, VASP relaxed one starting distortion with PBEsol, in which it never bound the electron, and then that one with r²SCAN+rVV10. In r²SCAN+rVV10, at that k-point, the undistorted cell's lowest empty orbital is 58% on Te, 34% on Cd and 8% on Mg, counting only what lies within spheres about the atoms, which would miss much of it if it is s-like.", "No self-trapped electron was found. Held on a single Cd (one with 4 Te neighbours), it costs 0.65 eV more than a free electron at the conduction-band bottom, and is on the verge of spreading out. So the trapping energy is given as 0. A large polaron, wider than the cell, isn't ruled out."]}, "run_times": {"this_property": ["Our DFT code, r²SCAN single point, 2 runs (12 atoms): 36 s (3×3×3 k-mesh) and 56 s (96 k-points) on 4 vCPUs (Intel Xeon Platinum 8488C).", "Our DFT code, r²SCAN single point with band energies, 2 runs (12 atoms, 3×3×3 k-mesh): 12 s (bands at 5 k-points) and 37 s (bands at 80 k-points) on 4 vCPUs (AMD EPYC 9R45).", "Our DFT code, r²SCAN DFPT Γ-point phonons, permittivity and Born charges with their ground state (12 atoms, 36 k-points, further k-points of its own for the field's response): 77 s on 16 vCPUs (AMD EPYC).", "pydefect, finite-size charge corrections: 3 s on 4 vCPUs (AMD EPYC)."]}}